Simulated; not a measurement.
{"formula": "YZr2Zn3", "space_group": "P4/mmm", "property": "relaxed structure and formation energy", "method": {"name": "r²SCAN", "program": "dft", "known_error": "On alloys and other crystals with few anions or none in our tests, it missed measured formation enthalpies by 0.05 eV per atom and volumes by 1.5% on average. Its competing phases and elements may have used any of our builds. Put on one zero, their energies agreed within 0.13 meV per atom in nine of ten, but about one magnetic run in fifty ended in another state."}, "notes": ["A learned potential took the relaxation's first steps, and DFT finished it. No distortion of lower symmetry was looked for, except any that an order of spins or orbitals brings, so the crystal may be unstable against one.", "The hull is built from a list of measured and predicted phases of these elements, in the same method. Most of those were relaxed by a learned potential and then loosely by DFT, which in a few left the potential's cell as it was.", "In our tests the cohesive energies of 22 transition metals missed by 0.4 eV per atom on average, and a compound carries its elements' errors in proportion.", "The states at the Fermi level are averaged over about 0.1 eV.", "A label such as Zn1 counts that element's sites, in the structure's order.", "The formation energy is relative to hcp Y (ferromagnetic in r²SCAN, unlike the real metal; the moments lower that metal by about 40 meV per Y atom), ω-Zr (lower in r²SCAN than its usual form) and hcp Zn.", "Our list of phases has no other structure of this formula, so none was compared."], "values": {"formation_energy_eV_per_atom": -0.321, "energy_above_hull_meV_per_atom": 23, "cohesive_energy_eV_per_atom": 3.64, "band_gap_eV": 0.0, "states_at_fermi_level_per_eV_per_atom": 0.58, "unenhanced_sommerfeld_coefficient_mJ_per_K2_per_mol_of_atoms": 1.36, "density_g_per_cm3": 6.6, "volume_Å3_per_atom": 19.6, "magnetic_order": "none", "dimensions_of_bonding": 3, "is_polar": false, "nearest_neighbours_Å": {"Zr–Zn": 2.87, "Y–Zn": 3.06}, "neighbours": {"Y": "8 Zn at 3.06 Å, 4 Y at 3.40 Å and 2 Zr at 3.46 Å", "Zr": "8 Zn (4 at 2.87 and 4 at 2.90 Å), 5 Zr (1 at 3.24 and 4 at 3.40 Å) and 1 Y at 3.46 Å", "Zn1": "8 Zr at 2.90 Å and 2 Zn at 3.19 Å", "Zn2": "4 Zr at 2.87 Å, 4 Y at 3.06 Å and 1 Zn at 3.19 Å"}, "lowest_mixture_of_other_formulas": [{"formula": "ZrZn", "space_group": "Pm-3m", "share_of_atoms": 0.667, "formation_energy_eV_per_atom": -0.322, "structure_is_from": "the Materials Project"}, {"formula": "YZn", "space_group": "Pm-3m", "share_of_atoms": 0.333, "formation_energy_eV_per_atom": -0.385, "structure_is_from": "the Materials Project"}], "energy_above_that_mixture_meV_per_atom": 23}, "structure": {"cell": {"a": 3.402, "c": 10.16}, "sites": [["Y", "1a", 0, 0, 0], ["Zr", "2g", 0, 0, 0.3404], ["Zn", "1d", 0.5, 0.5, 0.5], ["Zn", "2h", 0.5, 0.5, 0.1865]], "relaxed_in": "r²SCAN", "before_relaxation": {"source": "a calculated one from the Alexandria database", "space_group": "P4/mmm", "cell": {"a": 3.434, "c": 10.14}, "sites": [["Y", "1a", 0, 0, 0], ["Zr", "2g", 0, 0, 0.3405], ["Zn", "1d", 0.5, 0.5, 0.5], ["Zn", "2h", 0.5, 0.5, 0.1859]]}}, "notes_on_the_results": {"notes": ["No lower state came from starting with parallel or opposed spins. The first, coarse run had moments, which died in the relaxation."]}, "run_times": {"relaxation_and_ground_state": ["The learned potential PET-MAD, first guess at the structure, which DFT may not use (6 atoms): 13 s on 4 vCPUs (AMD EPYC).", "r²SCAN single point, 11 runs: from 6 s (6 atoms, 300 k-points, light settings) to 26 s (12 atoms, 144 k-points, spin-polarised, light settings) on 4 vCPUs (AMD EPYC), summing to 2.4 min.", "r²SCAN relaxation, 2 runs (6 atoms, 324 k-points, spin-polarised, 5 steps): 10 to 12 s each on 16 vCPUs (AMD EPYC).", "r²SCAN single point with band energies (6 atoms, 384 k-points, bands at 196 k-points): 11 s on 4 vCPUs (AMD EPYC).", "Together these used 17 vCPU-minutes."]}}